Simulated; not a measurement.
{"fragment": "Ti(N(CH3)2)2(NH3)Cp", "formula": "TiC9H20N3", "abbreviations": {"Cp": "cyclopentadienyl, C5H5"}, "face": "TiN(100)", "about": "Part of a network of reactions for the thermal atomic layer deposition of TiN on itself. The slab was cut from the crystal at rev-vdW-DF2's lattice (a = 4.230 Å), and is 6.4 Å thick, with its lowest 50% of atoms held and N and Ti outermost. In rev-vdW-DF2 it had the lowest surface energy of 6 endings with the film's own formula, of 6 low-index faces that aren't polar, each in its smallest cell. In rev-vdW-DF2's tests of this slab with Cl, CO and an adatom, a finer k-mesh than the energies' moved an energy of adsorption by up to 0.03 eV (1.4%), a wider cell (where the site was the same) by 0.010 eV (0.5%), and more held layers by 0.12 eV (6.2%), where the percentages are of those energies' mean size. Its low work function can bring the program's warning of density in the vacuum, but 7.5 Å more vacuum moved the energies of NH₃, NH₂ and Br by under 0.001 eV (0.1% of their binding). Vibrations are taken on a rigid slab, so by the reduced mass the stretch of a bond to one of its N, other than H's, can be a quarter or more too low.", "method": "Plane-wave PAW DFT. rev-vdW-DF2 made the structures and vibrations, from starts that learned potentials proposed, and r²SCAN+rVV10, optB88-vdW and RPBE are single points on those structures. optB88-vdW is close kin to rev-vdW-DF2, so their agreement shows little, and RPBE has no dispersion, so it binds large fragments too weakly. A star marks what is adsorbed. Each fragment is alone in its cell on a clean face, where a film that grows is crowded and rough. Energies are electronic, with no zero-point energy unless they say so. The slab is Ti60N60, with its lowest 60 atoms held, in a cell of 1.34 nm² by 25 Å, with a dipole correction. Its k-mesh is 2×2 shifted for structures and 2×2 shifted for energies, which are extrapolated from a Gaussian smearing of 0.2 eV. Each energy had a search for lower electronic states. rev-vdW-DF2's also tested for a magnet, and the other methods have spin only where it found one. Free molecules and solids were relaxed in rev-vdW-DF2 too, in cells and meshes of their own, and each method has one cutoff for them and the slab. Atoms count as bonded within 1.22 times the sum of their covalent radii plus 0.1 Å, and hollows of different stacking aren't told apart. Wavenumbers are with the slab held still, so by the reduced mass the stretch of a bond to one of its atoms is too low, by up to about half where that atom is much the lighter.", "search": "The learned potential PET-MAD relaxed 112 starts, which were made by docking it at random sites. It then tried 96 changes to the lowest. Another learned potential relaxed 144 more starts. DFT relaxed 4 of the proposed structures.", "known_errors": ["Against 9 binding energies of H, O and small molecules on Ru, Rh and Ir, derived from measurements, the mean absolute error was 0.33 eV (29% of the mean size) in rev-vdW-DF2, 0.49 (43%) in r²SCAN+rVV10, 0.33 (29%) in optB88-vdW and 0.29 (25%) in RPBE. In rev-vdW-DF2, all of them were too strong. RPBE's error is mostly that of NH₃ and two alkanes, which it binds too weakly or not at all. In rev-vdW-DF2, 7 differences between them of over 0.2 eV (0.61 on average) were 25% off, and 100% had the right sign. So rev-vdW-DF2 missed our pass mark (0.2 eV and 25%, with differences under 50% off and 85% right in sign). Trends between faces are barely tested. No measured case had a halogen, a precursor or a large ligand, or was on Mo or a compound.", "In all 26 whole reactions that were checked against tabulated enthalpies (of metal halides, carbonyls and RuO₄), all four methods put the way from the gaseous precursor to the film too far uphill, by a mean 1.6 to 1.9 eV a molecule (47% to 57% of the mean size). Their spread doesn't show this error, and how it's shared among the steps is unknown.", "A random 75 early fragments were searched again, about three times as hard and from another seed. In rev-vdW-DF2 that found a state over 0.1 eV lower (3% of a mean formation energy) in 6 of them, by at most 0.8 eV. The larger ones among them had had about 50 to 65 starts on PET-MAD, where later ones have 112."], "first_starts_that_became_something_else_on_PET-MAD": {"Ti(N(CH3)2)2(Cp)* + NH3*": 19, "Ti(N(CH3)2)(NH3)(Cp)* + N(CH3)2*": 2, "Ti(cyclo[CH(NH2)CHCH2CHCH])(N(CH3)2)2*": 1}, "formation_energy_eV": {"reaction": "Ti(solid) + 9 CH4(g) + 3 NH3(g) → Ti(N(CH3)2)2(NH3)(Cp)* + 12.5 H2(g)", "rev-vdW-DF2": 5.96, "r²SCAN+rVV10": 6.61, "optB88-vdW": 5.45, "RPBE": 10.5, "range": "5.05 eV, 71% of their mean size (1.16 eV without RPBE)", "signs": "agree"}, "in_rev-vdW-DF2": {"bonded": "Ti to 1 N and 4 Ti; N to 1 Ti (×2)", "bonds_to_the_slab_Å": {"Ti1–N(s)": [2.08], "Ti1–Ti(s)": [2.91, 2.91, 3.36, 3.36], "N6–Ti(s)": [2.22], "N15–Ti(s)": [2.22]}, "own_bonds_Å": {"Ti1–N6": 2.1, "C2–N6": 1.47, "N6–C7": 1.46, "Ti1–N15": 2.09, "C11–N15": 1.46, "N15–C16": 1.47, "Ti1–C20": 2.53, "Ti1–C22": 2.57, "C20–C22": 1.44, "C22–C24": 1.42, "C24–C26": 1.41, "C20–C28": 1.42, "C26–C28": 1.41, "Ti1–N30": 2.27}, "bader_charge_e": -0.16, "bader_charges_e": {"Ti1": 1.7, "C2": 0.32, "N6": -1.15, "C7": 0.32, "C11": 0.32, "N15": -1.15, "C16": 0.32, "C20": -0.22, "C22": -0.21, "C24": -0.07, "C26": -0.1, "C28": -0.07, "N30": -1.07}, "work_function_eV": {"clean": 3.18, "with_it": 2.67}, "d_band_centre_of_the_bonded_atoms_when_clean_eV": 0.79, "moment_of_the_cell_μB": 0.28, "largest_move_of_a_slab_atom_Å": 0.19, "wavenumbers_cm-1": "44 67 85 91 91 97 103 117 141 159 161 185 194 208 222 232 236 246 253 279 284 291 301 313 319 346 358 436 447 499 505 558 578 592 604 646 691 726 781 812 835 860 901 906 973 1009 1013 1021 1045 1053 1054 1057 1089 1095 1103 1105 1123 1181 1188 1191 1215 1339 1344 1365 1375 1392 1395 1400 1404 1408 1418 1425 1426 1430 1443 1444 1465 1574 1589 2800 2801 2827 2846 2851 2866 2892 2894 3000 3017 3018 3026 3030 3032 3098 3111 3122 3227 3395 3451", "poses_and_their_eV_above_it_on_the_structures_mesh": [["Ti to 1 N and 4 Ti; N to 1 Ti (×2)", 0.0], ["Ti to 1 N and 2 Ti; N to 1 Ti (×2)", 0.07], ["Ti to 1 N and 4 Ti; N to 1 Ti (×2)", 0.21], ["Ti to 1 N and 3 Ti; N to 1 Ti (×2); C to 1 Ti; H to 1 Ti", 0.35]], "structure_Å": "Ti1 0.00 0.00 2.20; C2 -2.90 -0.21 2.82; H3 -3.95 0.05 2.53; H4 -2.86 -0.18 3.93; H5 -2.70 -1.23 2.48; N6 -1.96 0.75 2.22; C7 -2.31 2.06 2.76; H8 -3.36 2.31 2.51; H9 -1.67 2.85 2.33; H10 -2.22 2.12 3.86; C11 1.05 2.89 2.78; H12 1.87 3.60 2.57; H13 0.92 2.86 3.88; H14 0.13 3.29 2.33; N15 1.38 1.57 2.22; C16 2.66 1.18 2.80; H17 2.97 0.18 2.47; H18 2.63 1.19 3.91; H19 3.47 1.89 2.51; C20 1.22 -2.08 2.94; H21 1.94 -2.22 2.12; C22 -0.17 -2.46 2.92; H23 -0.70 -2.92 2.08; C24 -0.58 -2.63 4.26; H25 -1.58 -2.92 4.58; C26 0.53 -2.39 5.11; H27 0.53 -2.45 6.19; C28 1.63 -2.04 4.30; H29 2.63 -1.79 4.65; N30 -0.10 0.45 4.42; H31 -0.89 1.04 4.69; H32 -0.19 -0.45 4.92; H33 0.74 0.90 4.78; Ti(s) -1.77 0.75 0.01; Ti(s) 1.20 1.49 0.01; Ti(s) -1.03 -2.20 -0.12; Ti(s) 1.94 -1.46 -0.13; N(s) 0.08 -0.35 0.15"}, "run_times": ["a search for a fragment's poses with the learned potential PET-MAD (153 atoms): 2,072 s on 16 vCPUs (Intel Xeon).", "relaxations with a learned potential, and not DFT (153 atoms): 40 s on one shared H100.", "rev-vdW-DF2 relaxation of a slab, 5 runs (120 to 153 atoms): 53 to 2,100 s each on 16 vCPUs (AMD EPYC, Intel Xeon).", "rev-vdW-DF2 single point on a slab, with a search for lower electronic states, 4 runs (120 to 153 atoms): 85 to 949 s each on 16 vCPUs (AMD EPYC, Intel Xeon).", "r²SCAN+rVV10 single point on a slab, with a search for lower electronic states, 2 runs (120 to 153 atoms): 297 to 485 s each on 16 vCPUs (AMD EPYC, Intel Xeon).", "optB88-vdW single point on a slab, with a search for lower electronic states, 2 runs (120 to 153 atoms): 63 to 556 s each on 16 vCPUs (AMD EPYC).", "RPBE single point on a slab, with a search for lower electronic states, 2 runs (120 to 153 atoms): 45 to 989 s each on 16 vCPUs (Intel Xeon).", "rev-vdW-DF2 force constants of an adsorbate by finite differences in the DFT code, 6 runs (153 atoms): 1,281 to 2,811 s each on 16 vCPUs (AMD EPYC, Intel Xeon)."]}